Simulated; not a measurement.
{"formula": "Sc4MgAgGa2", "space_group": "R-3m", "property": "optical response and colour of a metal", "method": {"name": "r²SCAN", "program": "dft", "known_error": "In our tests on 21 metals, its reflectance near 633 nm missed the measured one by 4 percentage points in the median, but by 19 to 28 in copper, TiN and AuAl₂, and in an earlier test by 38 in VN."}, "notes": ["The spectrum is that of independent particles, without local fields or spin–orbit coupling. The free electrons' damping isn't calculated, but taken as 0.1 eV. The transitions between bands are smeared by 0.1 eV, and their lifetimes, which would smooth peaks and dips, are left out.", "A reflectance is a flat surface's at normal incidence, and the colour is that of its mirror reflection in daylight. They and ε are means over polarisations. The film is free-standing and has that mean ε, and the sunlight is AM1.5G. The sphere is far smaller than the wavelength, and a value for a range is a mean over photon energy.", "The lowest plasmon is taken as the first energy at which ε₁ rises through zero with an ε₂ under 2, or under 5 if that zero is sharp. The strongest peak of energy loss can lie far higher. Over 8 eV ε₁ often grazes zero, so the plasmon can be many eV wide, and another zero could have counted. Its energy hasn't been tested against measurement."], "structure": {"cell": {"a": 4.816, "c": 23.671}, "sites": [["Sc", "6c", 0, 0, 0.1288], ["Sc", "6c", 0, 0, 0.3795], ["Mg", "3a", 0, 0, 0], ["Ag", "3b", 0, 0, 0.5], ["Ga", "6c", 0, 0, 0.2552]], "relaxed_in": "r²SCAN", "starting_structure": "a calculated one from the Alexandria database"}, "values": {"unscreened_plasma_energy_of_free_electrons_eV": 2.52, "polarisation_of_plasmon_and_onset": "none, as they are those of the mean ε", "lowest_plasmon_eV": 13.14, "interband_onset_eV": null, "reflectance_percent": {"450 nm": 49, "550 nm": 51, "633 nm": 54, "650 nm": 55}, "permittivity_at_633_nm": {"ε1": -0.59, "ε2": 20}, "interband_ε2": {"0.5 eV": 30, "0.75 eV": 33, "1 eV": 24, "1.25 eV": 27, "1.5 eV": 28, "2 eV": 19, "3 eV": 11, "5 eV": 8.1}, "plasmonic_quality_−ε1/ε2_at_633_nm": 0.03, "colour_CIELAB": {"L*": 77, "a*": 1, "b*": 3, "C*": 3}, "sunlight_absorbed_by_an_opaque_piece_percent": 47, "daylight_through_a_10_nm_film_percent": 26, "width_of_hyperbolic_range_eV": 0.0, "absorption_of_a_small_sphere_in_water_um2_per_um3": {"400 to 700 nm": 17, "700 to 1350 nm": 4.6}, "mean_interband_ε2_from_800_to_2500_nm": 29}, "ground_state": {"method": "r²SCAN", "program": "dft", "energy_above_hull_meV_per_atom": 34, "magnetic_order": "none"}, "notes_on_the_results": {"notes": ["The free electrons' plasma energy is 2.52 eV (2.5 across c and 2.6 along c). The mean ε₁ first rises through zero at 0.43 eV, but with an ε₂ of 38 that is too damped to count as a plasmon. The lowest zero that is sharp, or has little loss, is the plasmon at 13.14 eV.", "Up to 8 eV, the mean ε₂ of the transitions between bands has a local peak of 11 at 5.7 eV. It is already over 1 at 0.3 eV, the lowest energy that is looked at, so no onset is given. A clear window, in which it stays under 1 just above the plasmon, is looked for only where the plasmon lies under 5 eV.", "The absorption of a small sphere of it in water has no strong, clear peak between 0.5 and 5 eV, but rises to 56 μm² per μm³ by 5 eV. The sphere's plasmon needs ε₁ near −3.5 and a small ε₂.", "From 4.40 eV to 4.75 eV, ε₁ is negative for one polarisation and positive for another, and that is the widest of several such stretches. But to count as hyperbolic it has to be larger in size than ε₂ in both, and no such range is 0.05 eV wide. Within that stretch it comes nearest at 4.65 eV, where ε is −0.62 + 8.3i across c and 0.72 + 9.5i along c."]}, "run_times": {"this_property": ["r²SCAN single point with independent-particle optics (8 atoms, 392 k-points, 117 bands, k·p interpolation between the k-points): 61 s on 4 vCPUs (AMD EPYC)."]}}